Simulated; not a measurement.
{"formula": "Li4MgPoO6", "space_group": "C2", "property": "refractive index and optical absorption", "method": {"name": "r²SCAN by independent particles, moved to HSE06's gap, without excitons, local fields, phonons or spin–orbit coupling", "program": "dft", "known_error": "In our tests on 54 crystals with direct gaps over 1.2 eV, it missed the refractive index measured below the gap by 3% on average, while Abbe numbers were about a quarter too high, and absorption near the edge was often only half the measured."}, "notes": ["If p, d or f levels of Po form a band edge, spin–orbit coupling mixes them, which can brighten a weak or forbidden transition, though not one that parity forbids, and can shrink the spread between polarisations.", "The onsets share the error of HSE06's gap. In our tests on 150 semiconductors to which it gave 1 to 4 eV, HSE06 missed the measured gap by 0.3 eV on average, and was up to about 1 eV too narrow in ionic ones.", "The remaining notes are on the crystal's structure and ground state.", "Nearly all the compounds of Po from which the hull is built are copies of like elements' compounds, so a missing competing phase is likelier than usual."], "caution": "The crystal's structure or ground state is in some doubt; see the notes after the results.", "values": {"refractive_index_at_long_wavelengths": 1.91, "electronic_permittivity": 3.64, "refractive_index_at_589_nm": 1.97, "refractive_index_at_589_nm_by_polarisation": {"at 32° from c": 1.94, "along b": 1.97, "at 12° from a": 1.98}, "birefringence_at_long_wavelengths": 0.034, "birefringence_at_589_nm": 0.037, "abbe_number": 21, "onset_of_direct_absorption_at_1_per_μm_eV": 3.67, "onset_above_band_gap_eV": 0.21, "onset_of_direct_absorption_at_10_per_μm_eV": 3.96, "direct_absorption_at_589_nm_per_μm": 0, "efficiency_of_an_ideal_solar_cell_0.5_μm_thick_by_direct_absorption_percent": 0.6}, "structure": {"cell": {"a": 5.256, "b": 9.069, "c": 5.208, "beta": 109.88}, "sites": [["Li", "2a", 0, 0, 0], ["Li", "2a", 0, 0.3182, 0], ["Li", "2a", 0, 0.6657, 0], ["Li", "2b", 0, 0.1598, 0.5], ["Mg", "2b", 0, 0.8279, 0.5], ["Po", "2b", 0, 0.4937, 0.5], ["O", "4c", 0.2303, 0.6574, 0.7394], ["O", "4c", 0.2418, 0.4891, 0.2675], ["O", "4c", 0.2519, 0.8366, 0.262]], "relaxed_in": "r²SCAN", "starting_structure": "a guess, made by putting other elements into another crystal's structure, with its cell estimated from like compounds, by learned potentials and a fit to DFT's volumes"}, "ground_state": {"method": "r²SCAN", "program": "dft", "energy_above_hull_meV_per_atom": 0, "magnetic_order": "none"}, "notes_on_the_results": {"notes": ["Every transition is moved up by 1.05 eV, which makes the least direct gap 3.66 eV, as in HSE06. The band gap in HSE06 is 3.46 eV, and without phonons nothing is absorbed between the two.", "The transition across r²SCAN's least direct gap, at Γ, is weak: its Kane energy 2|p|²/m is 0.77 eV, as a mean over polarisations. The first transition at that point whose mean Kane energy is 1 eV or more lies 0.20 eV higher.", "Some polarisation reaches 1 per μm at 3.66 eV, and at 3.77 eV all of them do, a spread of 0.11 eV. The first polarisation lies nearly perpendicular to the ab plane and the last at 4° from a, 86° apart.", "Up to 11 eV, the mean ε₂, smoothed by 0.1 eV, has peaks of 2.5 at 4.6 eV, 2.2 at 5.5 eV, 5.3 at 8.4 eV and 5.3 at 10.0 eV.", "The remaining notes are on the crystal's structure and ground state.", "Spin–orbit coupling narrows the gap in r²SCAN little, if at all. In our tests on such compounds of Pb, Bi or Po, that gap was typically 20 to 30% narrower than HSE06's, which may itself be too wide."]}, "run_times": {"this_property": ["HSE06 single point with band energies (12 atoms, 100 k-points, bands at 5 k-points): 38 s on 16 vCPUs (Intel Xeon).", "r²SCAN single point with independent-particle optics, 2 runs (12 atoms, 135 k-points): 20 s (1 k-point for the optics, 18 empty bands) and 13 min (30 empty bands, k·p interpolation between the k-points) on 4 vCPUs (Intel Xeon).", "Together these used 62 vCPU-minutes."]}}